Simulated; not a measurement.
{"material": "amorphous TaYO₄ on monolayer WSe₂", "family": "amorphous insulators on monolayer channels", "design": {"channel": "WSe2", "host": "Y", "guest": "Ta", "share": 0.5, "nitrogen": 0}, "what": "one periodic stack of amorphous TaYO₄ and monolayer WSe₂, with two interfaces", "formula": "Ta19W12Y19H8O80Se24", "method": "A stack is periodic, with one perfect trigonal prismatic sheet of 12 formula units between the two faces of a film of the insulator. The film was melted and quenched alone by the learned potential PET-MAD, with every mass set to 25 u, and four hydrogens on each face, which extra anions balance (two H₂O in an oxide). Restraints kept it within 21 Å, the anions apart, and each hydrogen on an anion near its face. That potential, with D3's dispersion, laid the sheet on the film and set the stack's height. Then r²SCAN+rVV10 relaxed its atoms for up to about eight steps at Γ, and r²SCAN at one other k-point lined up the sheet and the film's middle by the potentials at their atoms. The insulator's edges are medians over 6 cells of the glass alone, which PET-MAD quenched and r²SCAN relaxed. They are from PBE0 with 1/ε∞ of exact exchange, in one snapshot of PET-MAD's zero-point and 300 K vibrations. The sheet is cut from the 2H crystal, as r²SCAN+rVV10 relaxes that. Its edges are the free sheet's in HSE06, each moved as spin–orbit coupling moves r²SCAN's. The code is our DFT code, but for the crystal, the spin–orbit shifts and the glass's ε∞, which are VASP's.", "check_against_measurements": {"summary": "This method failed its check, against 20 barriers for holes by photoemission on MoS₂ and WS₂ of one or more layers. A change of insulator was 1.31 eV off (root mean square), where 0.5 was allowed and predicting no change gives 1.28. The values were 1.0 eV off, and the worst, one each of TiO₂ and ZnO, 2.5 eV. Three changes of channel on silica were 0.95 eV off, against 0.57. Six conduction edges by internal photoemission were from 0.4 eV too low to 1.4 eV too high. These figures are from before hydrogen was tethered to the anions in the melt. The channel's gap, which the barrier for electrons subtracts, is unchecked, as are the density, the permittivity and the bonds.", "properties": {}}, "caveats": ["The barriers rest on the dipoles of the film's faces, which the potential and the assumed amount of hydrogen set, and the standard errors leave that out. The potential feels no long-range field, and nothing keeps a film unpolarised. So a stack's barriers are for the film's middle, between faces whose own can differ by 2 eV. An insulator that is grown on a sheet may meet it quite differently, and its screening of the sheet's gap isn't included.", "A stack has a gap if r²SCAN gives it over 0.3 eV at its one k-point. The others are averaged in, and the mean is unsound if they are the majority.", "By our own rule, a cell is partly crystallised if its cations' strongest Bragg peak is over half a perfect crystal's. Glassy ones have 0.15 to 0.4 of it, and some lie between.", "The hybrid's gaps of these glasses can miss those of real films by about 2 eV either way. Silica's is 9.9 eV against a measured 8.9 (Afanas'ev and Stesmans, 2000).", "The quick quench leaves defects in some films, such as molecules of water, or silicon with under four anions."], "this_stack": {"electron_barrier_ev": 1.693, "hole_barrier_ev": 2.476, "r2scan_gap_at_one_k_point_ev": 2.266}, "mean_of_all_stacks": {"electron_barrier_ev": 1.547, "hole_barrier_ev": 2.622, "percent_with_a_gap": 100.0}, "partly_crystallised": false, "strongest_bragg_peak_of_the_cations": 0.208, "closest_pair_across_without_hydrogen": {"atoms": "Se–O", "angstrom": 3.04}, "hydrogens_on_no_anion": 0, "oxygens_with_two_or_more_hydrogens": 0, "quench_ps": 14.1, "structure_from_learned_potential": {"lattice_angstrom": [[11.424, 0.0, 0.0], [-5.712, 9.894, 0.0], [0.0, 0.0, 24.648]], "sites_fractional": [["W", 0.2053, 0.6989, 0.0522], ["Se", 0.8706, 0.364, 0.9853], ["Se", 0.8731, 0.3659, 0.1202], ["W", 0.3715, 0.0318, 0.0538], ["Se", 0.0386, 0.6985, 0.9849], ["Se", 0.0389, 0.698, 0.1202], ["W", 0.2072, 0.1982, 0.0521], ["Se", 0.8724, 0.8651, 0.985], ["Se", 0.8719, 0.8647, 0.1204], ["W", 0.373, 0.5323, 0.0519], ["Se", 0.0389, 0.1982, 0.9851], ["Se", 0.0405, 0.2, 0.1182], ["W", 0.5395, 0.8651, 0.0532], ["Se", 0.206, 0.5327, 0.9843], ["Se", 0.2072, 0.5332, 0.1186], ["W", 0.5388, 0.3655, 0.0534], ["Se", 0.206, 0.0306, 0.9854], ["Se", 0.2045, 0.0318, 0.1206], ["W", 0.7058, 0.6987, 0.0525], ["Se", 0.3735, 0.365, 0.9848], ["Se", 0.3715, 0.3658, 0.12], ["W", 0.8716, 0.0304, 0.053], ["Se", 0.5395, 0.6992, 0.9851], ["Se", 0.5386, 0.6974, 0.1202], ["W", 0.7059, 0.1985, 0.0538], ["Se", 0.3737, 0.8672, 0.9859], ["Se", 0.3716, 0.8641, 0.1205], ["W", 0.8724, 0.5318, 0.0526], ["Se", 0.5386, 0.1981, 0.9871], ["Se", 0.5387, 0.1989, 0.1213], ["W", 0.0384, 0.8646, 0.0529], ["Se", 0.7051, 0.5311, 0.9854], ["Se", 0.7062, 0.5328, 0.1199], ["W", 0.0391, 0.3671, 0.0519], ["Se", 0.7061, 0.0323, 0.9863], ["Se", 0.7059, 0.0312, 0.1207], ["O", 0.0818, 0.3344, 0.5793], ["O", 0.2819, 0.6981, 0.48], ["O", 0.5353, 0.1072, 0.5356], ["O", 0.4581, 0.5695, 0.4612], ["O", 0.2378, 0.8963, 0.4274], ["Ta", 0.0086, 0.6929, 0.6701], ["Y", 0.3108, 0.595, 0.4116], ["O", 0.3778, 0.1142, 0.34], ["O", 0.5303, 0.9127, 0.7779], ["O", 0.1649, 0.7197, 0.2726], ["O", 0.8584, 0.6234, 0.624], ["O", 0.0134, 0.9492, 0.4598], ["O", 0.8739, 0.6412, 0.4508], ["Ta", 0.2052, 0.669, 0.5513], ["O", 0.0662, 0.8697, 0.6849], ["O", 0.6857, 0.0754, 0.3599], ["O", 0.2234, 0.1618, 0.7628], ["Ta", 0.0507, 0.8109, 0.4477], ["Y", 0.2431, 0.8848, 0.3318], ["Ta", 0.5096, 0.5832, 0.7033], ["O", 0.5605, 0.5666, 0.6308], ["O", 0.51, 0.6631, 0.3626], ["O", 0.895, 0.3489, 0.4062], ["O", 0.888, 0.5097, 0.2964], ["O", 0.7195, 0.3457, 0.471], ["Y", 0.9511, 0.4424, 0.7813], ["O", 0.8381, 0.1519, 0.6184], ["O", 0.2705, 0.2045, 0.4011], ["Y", 0.5539, 0.5415, 0.2839], ["O", 0.6294, 0.4851, 0.5432], ["O", 0.9309, 0.1139, 0.2348], ["Ta", 0.7981, 0.1081, 0.279], ["O", 0.4187, 0.2588, 0.4805], ["Ta", 0.0312, 0.3017, 0.3801], ["O", 0.4997, 0.1841, 0.7806], ["O", 0.9518, 0.3558, 0.6969], ["Ta", 0.5641, 0.2899, 0.5284], ["O", 0.2786, 0.2189, 0.2465], ["Ta", 0.5874, 0.8714, 0.3657], ["O", 0.9525, 0.1192, 0.5238], ["O", 0.71, 0.9152, 0.2994], ["Ta", 0.7787, 0.1932, 0.6935], ["O", 0.4898, 0.396, 0.7093], ["O", 0.7194, 0.6258, 0.3498], ["O", 0.4446, 0.3534, 0.3324], ["O", 0.7518, 0.3601, 0.5735], ["O", 0.5862, 0.0851, 0.8741], ["O", 0.0245, 0.5129, 0.5363], ["O", 0.3339, 0.5435, 0.7067], ["Y", 0.862, 0.569, 0.5331], ["O", 0.922, 0.2732, 0.3121], ["O", 0.6193, 0.4121, 0.2409], ["Y", 0.6982, 0.8591, 0.7736], ["O", 0.9102, 0.9079, 0.7848], ["Y", 0.1582, 0.4499, 0.6523], ["O", 0.7486, 0.8408, 0.3942], ["Y", 0.8157, 0.5104, 0.3788], ["O", 0.6108, 0.0094, 0.6572], ["Ta", 0.5036, 0.8968, 0.8496], ["O", 0.7062, 0.7258, 0.4881], ["O", 0.9164, 0.9747, 0.6297], ["O", 0.7487, 0.1228, 0.4757], ["Y", 0.5341, 0.6266, 0.5486], ["Ta", 0.3871, 0.2104, 0.7333], ["Y", 0.6511, 0.428, 0.6376], ["O", 0.759, 0.2253, 0.7721], ["O", 0.1048, 0.9927, 0.3152], ["O", 0.5686, 0.8783, 0.4422], ["Ta", 0.0461, 0.1546, 0.5958], ["Ta", 0.7061, 0.2042, 0.42], ["Y", 0.4589, 0.0494, 0.6191], ["O", 0.1519, 0.5258, 0.8095], ["O", 0.1837, 0.1494, 0.5602], ["O", 0.1197, 0.2277, 0.6667], ["Ta", 0.6462, 0.2438, 0.832], ["O", 0.7599, 0.7173, 0.2511], ["Y", 0.8771, 0.8332, 0.3243], ["Y", 0.4145, 0.9312, 0.4799], ["O", 0.0769, 0.7578, 0.5187], ["O", 0.1468, 0.2754, 0.3231], ["O", 0.51, 0.1226, 0.4281], ["Y", 0.8825, 0.2838, 0.5412], ["O", 0.3284, 0.8607, 0.5663], ["O", 0.659, 0.254, 0.6768], ["O", 0.5557, 0.3275, 0.8677], ["O", 0.595, 0.6394, 0.7696], ["O", 0.6839, 0.1486, 0.2426], ["O", 0.8105, 0.395, 0.849], ["O", 0.9476, 0.6011, 0.7346], ["O", 0.4823, 0.2552, 0.5975], ["Y", 0.5406, 0.2062, 0.2758], ["O", 0.3784, 0.9951, 0.2568], ["O", 0.1364, 0.5127, 0.351], ["Y", 0.0335, 0.0348, 0.7155], ["O", 0.5959, 0.4562, 0.421], ["Ta", 0.4662, 0.2668, 0.401], ["O", 0.4066, 0.8235, 0.3558], ["O", 0.8185, 0.0433, 0.7167], ["Y", 0.1429, 0.3042, 0.232], ["O", 0.9612, 0.1323, 0.4095], ["O", 0.6437, 0.2969, 0.3587], ["Ta", 0.727, 0.9388, 0.636], ["Ta", 0.2426, 0.1741, 0.3191], ["Ta", 0.6264, 0.6378, 0.4214], ["O", 0.1302, 0.6466, 0.6357], ["O", 0.3592, 0.504, 0.2444], ["O", 0.6297, 0.849, 0.8622], ["O", 0.1667, 0.3799, 0.4354], ["O", 0.0127, 0.7597, 0.3686], ["O", 0.3252, 0.7562, 0.8617], ["O", 0.3425, 0.0833, 0.6816], ["Y", 0.1521, 0.1798, 0.4745], ["Ta", 0.0599, 0.5396, 0.2856], ["O", 0.0769, 0.45, 0.2266], ["O", 0.3083, 0.595, 0.579], ["Y", 0.7996, 0.9521, 0.4752], ["O", 0.6327, 0.7864, 0.6844], ["O", 0.661, 0.8577, 0.5689], ["H", 0.7169, 0.4619, 0.2378], ["H", 0.3476, 0.5788, 0.2338], ["H", 0.7755, 0.7602, 0.216], ["H", 0.3711, 0.9395, 0.2263], ["H", 0.9372, 0.8526, 0.8043], ["H", 0.6103, 0.4078, 0.8888], ["H", 0.255, 0.6707, 0.8441], ["H", 0.2258, 0.518, 0.7948]]}, "structure_after_r2scan": {"lattice_angstrom": [[11.424, 0.0, 0.0], [-5.712, 9.894, 0.0], [0.0, 0.0, 24.648]], "sites_fractional": [["W", 0.2678, 0.7221, 0.0493], ["Se", 0.9347, 0.3893, 0.9814], ["Se", 0.9339, 0.3887, 0.1172], ["W", 0.4345, 0.0568, 0.0495], ["Se", 0.1012, 0.7228, 0.9817], ["Se", 0.1019, 0.7229, 0.1175], ["W", 0.2703, 0.2227, 0.0495], ["Se", 0.9347, 0.8891, 0.982], ["Se", 0.936, 0.8902, 0.118], ["W", 0.4342, 0.5556, 0.05], ["Se", 0.1016, 0.2225, 0.9824], ["Se", 0.102, 0.223, 0.1159], ["W", 0.6031, 0.8899, 0.0495], ["Se", 0.2686, 0.5561, 0.9814], ["Se", 0.268, 0.5568, 0.1174], ["W", 0.6018, 0.391, 0.0505], ["Se", 0.2686, 0.0563, 0.9813], ["Se", 0.2687, 0.0561, 0.1178], ["W", 0.7693, 0.7229, 0.0503], ["Se", 0.4357, 0.3902, 0.982], ["Se", 0.4345, 0.3895, 0.1182], ["W", 0.9329, 0.0546, 0.0497], ["Se", 0.6024, 0.7216, 0.9826], ["Se", 0.6014, 0.7228, 0.1178], ["W", 0.7687, 0.2221, 0.0495], ["Se", 0.4358, 0.8895, 0.9822], ["Se", 0.4351, 0.8895, 0.1169], ["W", 0.935, 0.5558, 0.0496], ["Se", 0.6025, 0.2257, 0.983], ["Se", 0.6017, 0.2226, 0.1175], ["W", 0.1023, 0.8901, 0.0496], ["Se", 0.7681, 0.5565, 0.9822], ["Se", 0.7699, 0.5567, 0.1181], ["W", 0.1017, 0.3912, 0.0493], ["Se", 0.7685, 0.0558, 0.9812], ["Se", 0.7677, 0.0556, 0.1177], ["O", 0.0537, 0.3315, 0.5895], ["O", 0.2702, 0.6903, 0.4817], ["O", 0.5181, 0.0983, 0.5395], ["O", 0.459, 0.5701, 0.4636], ["O", 0.2237, 0.8957, 0.4297], ["Ta", 0.9662, 0.6771, 0.6654], ["Y", 0.3091, 0.591, 0.4138], ["O", 0.3644, 0.104, 0.3424], ["O", 0.5103, 0.9027, 0.7811], ["O", 0.159, 0.7138, 0.2739], ["O", 0.8415, 0.6375, 0.6113], ["O", 0.0032, 0.9505, 0.4604], ["O", 0.8336, 0.6437, 0.446], ["Ta", 0.1845, 0.6575, 0.5514], ["O", 0.0237, 0.843, 0.6957], ["O", 0.6796, 0.0713, 0.3629], ["O", 0.2039, 0.149, 0.7664], ["Ta", 0.035, 0.8093, 0.4452], ["Y", 0.2352, 0.8756, 0.3337], ["Ta", 0.4972, 0.5684, 0.7065], ["O", 0.5525, 0.555, 0.6344], ["O", 0.5087, 0.6596, 0.3661], ["O", 0.8839, 0.3463, 0.4069], ["O", 0.881, 0.5043, 0.2946], ["O", 0.7099, 0.3422, 0.4747], ["Y", 0.9051, 0.4325, 0.7726], ["O", 0.8089, 0.1336, 0.6201], ["O", 0.2573, 0.1969, 0.4031], ["Y", 0.5386, 0.5319, 0.2869], ["O", 0.6104, 0.4768, 0.5409], ["O", 0.9175, 0.1086, 0.2354], ["Ta", 0.7894, 0.1059, 0.2819], ["O", 0.4018, 0.2482, 0.4831], ["Ta", 0.0237, 0.3009, 0.3824], ["O", 0.4656, 0.1497, 0.7802], ["O", 0.9106, 0.3359, 0.6935], ["Ta", 0.5473, 0.2823, 0.5313], ["O", 0.258, 0.2048, 0.2479], ["Ta", 0.5804, 0.8648, 0.3689], ["O", 0.9435, 0.1218, 0.5271], ["O", 0.7076, 0.9132, 0.3031], ["Ta", 0.7431, 0.1691, 0.6936], ["O", 0.4757, 0.3826, 0.714], ["O", 0.711, 0.6204, 0.349], ["O", 0.4289, 0.3397, 0.3323], ["O", 0.7362, 0.3576, 0.5775], ["O", 0.5698, 0.0815, 0.8755], ["O", 0.0044, 0.5035, 0.5344], ["O", 0.3248, 0.5368, 0.7074], ["Y", 0.8376, 0.5584, 0.527], ["O", 0.9185, 0.2745, 0.3121], ["O", 0.6004, 0.4022, 0.2413], ["Y", 0.6757, 0.8463, 0.7784], ["O", 0.8928, 0.9211, 0.7935], ["Y", 0.1319, 0.4501, 0.6627], ["O", 0.7436, 0.836, 0.3971], ["Y", 0.8067, 0.5053, 0.3758], ["O", 0.5833, 0.9867, 0.6595], ["Ta", 0.4833, 0.8931, 0.8529], ["O", 0.6988, 0.7305, 0.494], ["O", 0.9016, 0.9713, 0.6328], ["O", 0.736, 0.1198, 0.4787], ["Y", 0.5254, 0.6187, 0.5511], ["Ta", 0.3636, 0.194, 0.734], ["Y", 0.6471, 0.4229, 0.6421], ["O", 0.727, 0.2139, 0.7714], ["O", 0.0899, 0.98, 0.319], ["O", 0.562, 0.8766, 0.4446], ["Ta", 0.03, 0.1551, 0.6008], ["Ta", 0.697, 0.2011, 0.4219], ["Y", 0.4371, 0.0414, 0.622], ["O", 0.1175, 0.5258, 0.7698], ["O", 0.1728, 0.1588, 0.5654], ["O", 0.0976, 0.2215, 0.6732], ["Ta", 0.6157, 0.2333, 0.8309], ["O", 0.7372, 0.7097, 0.2505], ["Y", 0.8595, 0.826, 0.322], ["Y", 0.4003, 0.9242, 0.482], ["O", 0.0505, 0.7399, 0.5122], ["O", 0.1337, 0.2646, 0.3268], ["O", 0.5002, 0.1192, 0.4311], ["Y", 0.8637, 0.2784, 0.5447], ["O", 0.3003, 0.8505, 0.5666], ["O", 0.6153, 0.2225, 0.6768], ["O", 0.5171, 0.3175, 0.859], ["O", 0.5781, 0.6277, 0.7737], ["O", 0.6722, 0.141, 0.2456], ["O", 0.7777, 0.3914, 0.8443], ["O", 0.8484, 0.5445, 0.7143], ["O", 0.4688, 0.2536, 0.6002], ["Y", 0.5281, 0.1999, 0.2781], ["O", 0.3694, 0.9867, 0.2591], ["O", 0.1304, 0.5094, 0.3528], ["Y", 0.0133, 0.0262, 0.7198], ["O", 0.5787, 0.4455, 0.4204], ["Ta", 0.4516, 0.2583, 0.4032], ["O", 0.3985, 0.816, 0.3594], ["O", 0.7915, 0.0306, 0.7198], ["Y", 0.1276, 0.2953, 0.2359], ["O", 0.9468, 0.132, 0.4126], ["O", 0.6325, 0.2897, 0.3605], ["Ta", 0.7077, 0.9242, 0.639], ["Ta", 0.2287, 0.1625, 0.321], ["Ta", 0.6328, 0.6366, 0.4261], ["O", 0.095, 0.6345, 0.637], ["O", 0.3453, 0.4951, 0.248], ["O", 0.6025, 0.8368, 0.866], ["O", 0.1604, 0.376, 0.4373], ["O", 0.0044, 0.7421, 0.3697], ["O", 0.2973, 0.759, 0.8633], ["O", 0.3061, 0.0714, 0.6795], ["Y", 0.1426, 0.1777, 0.4777], ["Ta", 0.0537, 0.5339, 0.2863], ["O", 0.0789, 0.4529, 0.2262], ["O", 0.2816, 0.5855, 0.5833], ["Y", 0.7923, 0.9534, 0.477], ["O", 0.6231, 0.7733, 0.6885], ["O", 0.6372, 0.844, 0.5733], ["H", 0.6941, 0.4532, 0.2301], ["H", 0.3296, 0.5674, 0.2375], ["H", 0.7395, 0.7547, 0.2172], ["H", 0.3626, 0.93, 0.2291], ["H", 0.9311, 0.894, 0.8222], ["H", 0.5682, 0.4094, 0.8717], ["H", 0.2355, 0.6899, 0.8389], ["H", 0.2084, 0.5394, 0.7718]]}, "definitions": "The barrier for holes is the channel's valence edge less the insulator's, and that for electrons is the insulator's conduction edge less the channel's. By our own rule, the glass's valence edge passes over one filled level for every 20 anions, which in oxides usually puts it 0.2 to 0.7 eV under the highest, and with nitrogen can put it further. Its conduction edge passes over up to as many empty levels that are spread over fewer than ten atoms.", "run_times": ["r²SCAN and HSE06 on the channel in our DFT code, 2 runs (3 to 12 atoms): 24 to 45 s each on 16 vCPUs (AMD EPYC, Intel Xeon).", "melt, quench and vibrations of the glass with PET-MAD, 6 runs (96 atoms): 1,339 to 1,531 s each on 4 vCPUs (AMD EPYC).", "r²SCAN relaxation of the glass in our DFT code, 6 runs (96 atoms): 94 to 526 s each on 16 vCPUs (AMD EPYC, Intel Xeon).", "levels of the glass in our DFT code, once with HSE06 and twice with dielectric-dependent PBE0, 6 runs (96 atoms): 187 to 313 s each on 16 vCPUs (AMD EPYC, Intel Xeon).", "melt and quench of the film with PET-MAD, 16 runs (126 atoms): 1,295 to 3,818 s each on 4 vCPUs (AMD EPYC).", "relaxation of the sheet on the film with PET-MAD and D3, 16 runs (162 atoms): 469 to 949 s each on 4 vCPUs (AMD EPYC).", "r²SCAN+rVV10 relaxation of the stack in our DFT code, 16 runs (162 atoms): 74 to 158 s each on 16 vCPUs (AMD EPYC)."]}